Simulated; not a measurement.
{"formula": "BaGaNbO5", "space_group": "C2/c", "property": "orbital make-up of the electronic states", "method": {"name": "r²SCAN, with Löwdin's projections of the states", "program": "our DFT code", "known_error": "In our tests on 61 crystals, our DFT code and VASP agreed within 0.05 eV on a centre and 1 point on a share nine times in ten, but another choice of orbitals often changes a share by 10 to 60% of itself, and typically moves a centre by 0.1 eV, or by 0.3 for an early metal's d and 0.7 for a metal's p."}, "notes": ["Our DFT code projects the states on free atoms' orbitals, made orthogonal by Löwdin's method, and our own script averages over energy, so counts and shares are approximate.", "A shell's centre is the mean energy of the middle 80% of its filled states, over all its element's atoms, and its marks are the means around their 10% and 90% points. Its count includes its share of the bonds, so a formally empty shell has one too.", "What a shell has below the lowest energy that is counted, as in the 2s bands of N, O and F, is left out, so its count can be short.", "Energies are from the valence-band top, and states are counted down to −12 eV, or −17 for Ba 5p and Ga 4s. A shell may have gaps between its marks, so its centre is a mean and needn't be a level. Weight in a distant band can pull a mark far out, and the centre too.", "The shares of the highest filled and the lowest empty state are means over any states that are degenerate with them. Those within 0.3 eV can differ, since a flatter band nearby can outweigh that state.", "The rest of the states lies in shells that aren't named, such as most elements' outer s, or in no orbital, as between the atoms. Most metals' empty p shells aren't projected on, so their neighbours' counts and shares take in part of that weight.", "The empty d shell of Ba is projected on for the shares, and not for the counts.", "The d shell of Ba is wide enough to take in part of the neighbours' states, so its weight in the filled states can be too high.", "These states are calculated without spin–orbit coupling, which would split Ba 5p.", "The remaining notes are on the crystal's structure and ground state.", "In a wide-gap oxide of Ti, V, Nb, Ta, Mo or W, the gap in r²SCAN is typically 0 to 15% below the measured edge of absorption, by our tests."], "structure": {"cell": {"a": 7.077, "b": 9.462, "c": 7.559, "beta": 113.8}, "sites": [["Ba", "4e", 0, 0.3314, 0.25], ["Ga", "4e", 0, 0.6895, 0.25], ["Nb", "4a", 0, 0, 0], ["O", "4e", 0, 0.0541, 0.25], ["O", "8f", 0.089, 0.1971, 0.5991], ["O", "8f", 0.2073, 0.4323, 0.9064]], "relaxed_in": "r²SCAN", "starting_structure": "a calculated one from the Alexandria database"}, "values": {"filled_shells": {"Ba 5p": {"electrons_per_atom": 5.9, "centre_eV": -9.81, "lower_mark_eV": -10.0, "upper_mark_eV": -8.1}, "Ga 4s": {"electrons_per_atom": 0.5, "centre_eV": -5.4, "lower_mark_eV": -5.8, "upper_mark_eV": -3.8}, "Ga 4p": {"electrons_per_atom": 0.8, "centre_eV": -3.08, "lower_mark_eV": -4.8, "upper_mark_eV": -1.4}, "Nb 4d": {"electrons_per_atom": 2.5, "centre_eV": -3.3, "lower_mark_eV": -5.1, "upper_mark_eV": -1.7}, "O 2p": {"electrons_per_atom": 5.0, "centre_eV": -1.85, "lower_mark_eV": -4.4, "upper_mark_eV": -0.4}}, "shares_within_0.3_eV_of_the_valence_band_top_percent": {"O 2p": 95, "Ba 5d": 1, "the rest": 3}, "shares_within_0.3_eV_of_the_conduction_band_bottom_percent": {"Nb 4d": 74, "O 2p": 16, "Ga 4s": 3, "Ga 4p": 2, "Ba 5d": 1, "the rest": 4}, "shares_of_the_highest_filled_state_percent": {"O 2p": 96, "Ba 5d": 1, "Nb 4d": 1, "the rest": 2}, "shares_of_the_lowest_empty_state_percent": {"Nb 4d": 70, "O 2p": 15, "Ga 4s": 8, "the rest": 6}}, "ground_state": {"method": "r²SCAN", "program": "our DFT code", "energy_above_hull_meV_per_atom": 33, "magnetic_order": "none"}, "notes_on_the_results": {"notes": ["The highest energy at which Ba 5p holds most of the states is −9.66 eV, and the next band begins 3.70 eV above that."]}, "run_times": {"this_property": ["Our DFT code, r²SCAN single point with density of states, 2 runs (16 atoms, 100 k-points, 968-point k-mesh for the density of states): 32 to 38 s each on 16 vCPUs (AMD EPYC).", "Of these, the runs added for the analysis of the shells (methods run: r²SCAN) used 8.5 vCPU-minutes.", "Of these, the runs added for the analysis of the band edges (methods run: r²SCAN) used 10 vCPU-minutes.", "A calculation may also rest on runs that weren't added for it."]}}